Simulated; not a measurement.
{"formula": "ScZnIn2", "space_group": "P4/mmm", "property": "core-level binding energy in X-ray photoemission", "of": {"line": "Sc 2p3/2"}, "method": {"name": "HSE06 without the valence electrons' spin–orbit coupling, with a core electron lifted to the Fermi level on one atom in a supercell of 32 atoms, and the valence electrons relaxed (ΔSCF)", "program": "dft", "known_error": "In our tests without moments, this calculation in HSE06 missed 25 measured lines of B to Ti by 0.45 eV on average, mostly on the low side."}, "notes": ["The energies are the calculation's own, with no measured line to set their scale. In the supercell, the DFT code's search for a lower state of the electrons was off. Satellites, vibrations and surfaces are left out."], "values": {"binding_energy_from_the_fermi_level_eV": 398.19, "counted_from": "the Fermi level"}, "structure": {"cell": {"a": 4.347, "c": 4.287}, "sites": [["Sc", "1a", 0, 0, 0], ["Zn", "1c", 0.5, 0.5, 0], ["In", "2e", 0, 0.5, 0.5]], "relaxed_in": "r²SCAN", "starting_structure": "a calculated one from the Alexandria database"}, "ground_state": {"method": "r²SCAN", "program": "dft", "energy_above_hull_meV_per_atom": 0, "magnetic_order": "none"}, "repeats": [{"of": "a core-hole calculation", "report": ["It gave no result. It was stopped before it finished."]}], "notes_on_the_results": {"notes": ["The same calculation in plain r²SCAN gives 400.70 eV. Part of that difference is the core's own, and alike in all of the element's crystals."]}, "run_times": {"this_property": ["HSE06 single point (4 atoms, 288 k-points): 12 s on 16 vCPUs (AMD EPYC).", "HSE06 ΔSCF core-level binding energy from a ground state and a spin-polarised core-hole run (32 atoms, 36 k-points): 16 min on 32 vCPUs (AMD EPYC).", "r²SCAN single point (4 atoms, 288 k-points): 6 s on 4 vCPUs (AMD EPYC).", "r²SCAN ΔSCF core-level binding energy from a ground state and a spin-polarised core-hole run (32 atoms, 36 k-points): 50 s on 16 vCPUs (AMD EPYC).", "Together these used 8.8 vCPU-hours."]}}